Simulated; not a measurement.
{"formula": "La4TaN5", "space_group": "I4", "property": "band gap", "method": {"name": "HSE06, without phonons or spin–orbit coupling, but for the values that name the coupling", "program": "dft", "known_error": "In our tests HSE06 closed several narrow gaps, of up to 0.3 eV, and an optical one of 0.75 eV. A zero can also be false where the real crystal has a lower symmetry."}, "notes": ["The calculation keeps the crystal's symmetry, so it could miss a gap that needs orbitals or charges to order, or atoms to pair."], "values": {"band_gap_eV": 0.0, "band_gap_with_spin_orbit_eV": 0.0}, "structure": {"cell": {"a": 7.954, "c": 5.322}, "sites": [["La", "8c", 0.1083, 0.3046, 0], ["Ta", "2a", 0, 0, 0.4426], ["N", "2a", 0, 0, 0.0848], ["N", "8c", 0.0872, 0.2548, 0.4964]], "relaxed_in": "r²SCAN", "starting_structure": "a calculated one from the Alexandria database"}, "ground_state": {"method": "r²SCAN", "program": "dft", "energy_above_hull_meV_per_atom": 29, "band_gap_eV": 0.0, "band_gap_with_spin_orbit_eV": 0.0, "magnetic_order": "none"}, "notes_on_the_results": {"notes": ["When HSE06 is made self-consistent with spin–orbit coupling, there is still no gap."]}, "run_times": {"this_property": ["HSE06 single point with band energies (10 atoms, 5×5×5 k-mesh, bands at 7 k-points): 2.0 min on 16 vCPUs (AMD EPYC).", "HSE06 single point (10 atoms, 5×5×5 k-mesh): 61 s on 16 vCPUs (Intel Xeon).", "r²SCAN+SOC single point with band energies (10 atoms, 180 k-points, with a search for the band edges over many further k-points): 73 s on 16 vCPUs (AMD EPYC).", "HSE06+SOC single point with band energies (10 atoms, 5×5×5 k-mesh, bands at 3 k-points): 14 min on 16 vCPUs (AMD EPYC).", "Together these used 4.8 vCPU-hours."]}}